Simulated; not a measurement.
{"formula": "Cs2HgCdBr6", "space_group": "P2_1/c", "property": "Bader charges", "method": {"name": "r²SCAN+rVV10, with Bader's analysis of the density", "program": "our DFT code", "known_error": "In our tests on over 100 crystals, our DFT code's and VASP's mean charges of an element differed by 0.01 e in the median, and by about 0.3 e at most, in perchlorates, where our DFT code's match a calculation with all the electrons."}, "notes": ["Sites are numbered by element in the order of the structure's list, and are given only where an element's atoms differ by 0.05 e or more.", "A Bader charge is not an oxidation state: in a salt it's usually smaller, and in an alloy it also counts how the atoms share the space.", "Our own script averages the atoms' charges, and gives any maximum of the density on a bond between two like atoms of a non-metal or metalloid to those atoms.", "The values leave out spin–orbit coupling."], "caution": "The crystal's structure or ground state is in some doubt; see the notes after the results.", "structure": {"cell": {"a": 7.812, "b": 7.74, "c": 13.624, "beta": 124.83}, "sites": [["Cs", "4e", 0.2496, 0.0067, 0.7504], ["Hg", "2a", 0, 0, 0], ["Cd", "2d", 0.5, 0, 0.5], ["Br", "4e", 0.2133, 0.2339, 0.4928], ["Br", "4e", 0.2702, 0.7321, 0.4933], ["Br", "4e", 0.2712, -0.0011, 0.2575]], "relaxed_in": "r²SCAN+rVV10", "starting_structure": "a calculated one from the Alexandria database"}, "values": {"mean_charges_e": {"Cs": 0.87, "Hg": 0.79, "Cd": 1.08, "Br": -0.6}, "charges_of_unlike_sites_e": {"Br1": -0.57, "Br2": -0.6, "Br3": -0.62}, "mean_basin_volumes_Å3": {"Cs": 39.2, "Hg": 20.6, "Cd": 16.8, "Br": 37.0}}, "ground_state": {"method": "r²SCAN+rVV10", "program": "our DFT code", "energy_above_hull_meV_per_atom": 21, "magnetic_order": "none"}, "notes_on_the_results": {"notes": ["The remaining notes are on the crystal's structure and ground state.", "At its size, the gap in r²SCAN+rVV10 is typically 20 to 40% too narrow, by our tests, and can be under half the real one."]}, "run_times": {"this_property": ["Our DFT code, r²SCAN+rVV10 single point with Bader charges (20 atoms, 75 k-points): 28 s on 16 vCPUs (Intel Xeon)."]}}